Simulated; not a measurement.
{"film": "amorphous In–Ga–Zn oxide (In:Ga:Zn = 5:1:6)", "defect": "one added H", "method": "Plane-wave PAW DFT in VASP 6.6.1, with the potentials In_d, Ga_d_GW, Zn, O and H, at 450 eV, in a periodic amorphous cell of about 72 metal atoms, made self-consistent at the one k-point (¼, ¼, ¼). Each run begins with a rough one in PBEsol, which in a charged cell gives a BRMIX warning, as it starts from neutral atoms. Every run is a single point at a structure that r²SCAN relaxed in our DFT code, in a cell that a learned potential had quenched. A defect's structure is a minimum from a search about one site. It needn't be the lowest there, nor its charge the stable one. The cell has one defect for about 100 O, and a uniform background cancels any charge. Its O are matched to the perfect film's by the least movement, which also names any vacant site, and a distance from the defect is from the nearest of that site and its H. r²SCAN and LAK are meta-GGAs, and HSE06 is a screened hybrid. A shift is a core electron's binding energy, as XPS sees it, less its element's mean in the perfect cell. An initial-state shift has no hole, and is that of the depth of r²SCAN's 1s level, for the metals too. A shift with the hole comes from the cost in total energy of taking an electron from one atom's O 1s, In 3d, Ga 2p or Zn 2p shell and out of the cell, while the valence electrons relax, without spin, and the atoms and the other core electrons are held. That cost less the 1s level's depth is set against its mean over eight O, or two atoms of that metal, drawn at random from the perfect cell, and the difference is added to the initial-state shift. A defect's cell is aligned with the perfect one on the levels of the half of the atoms that lie furthest from the defect. The atoms described are any hydroxyl's O, the nearest metal to any H on metal and, where electrons are trapped, the nearby metal or pair of metals whose spheres gain most s electrons in r²SCAN. Beside an H, those must also match the metals that hold the electrons in our DFT code. If that leaves no O or no metal, the most changed one is added, which is that within 4 Å whose 1s level the defect moves most, up or down. In, Ga and Zn count as bonded to O within 2.65, 2.35 and 2.5 Å, and to H within 2.45, 2.2 and 2.25, and H to O within 1.3.", "film's_making": "The film is modelled by 7 cubic, periodic and stoichiometric cells of 162 atoms, with no surface and no hydrogen of their own. A learned potential cooled each from a melt, at 10 K/ps from 1,900 to 700 K, at no pressure. 1 more of this film's cells was dropped for beginning to crystallise. r²SCAN relaxed the cells to zero pressure, though a cube keeps a shear stress of about 1 GPa, and aged them: it put a vacancy (neutral, and +2) or a proton at each O, or a hydride beside each metal atom, relaxed, undid that and relaxed again, and kept any form that was over 0.04 eV lower with no O–O or metal–metal bond. A wider search can still find lower ones. A sputtered or ALD film isn't made so, and its structure may differ.", "known_errors": "An initial-state shift can have the wrong sign beside a defect: in our first 450 or so defects, r²SCAN's hole added 0.4 to 1.0 eV at a hydroxyl, and took 0.3 to 1.0 eV from a metal with trapped electrons, 0.2 ± 0.1 from a hydride's metal and 0.1 ± 0.2 from an O beside a vacancy. Beside a charged defect that was alone, with no free carriers, the shifts would be roughly 0.2 eV higher for each positive charge and lower for each negative one, which can be 100% of them, and that isn't added. The few drawn atoms leave the zero of the shifts with a hole unsure by about 0.04 eV, or 8% of a shift of 0.5 eV. In five defects' cells, a cutoff of 600 eV or four k-points moved r²SCAN's shifts by at most 0.01 eV, or 2% of their mean size. Between gases, such shifts were within about 5% of those of PySCF with all electrons, though each metal had only two or three gases. No larger cell was tried, and no second code has repeated a film.", "lab_check": "Against hydroxyls' measured O 1s shifts in eight crystalline hydroxides and oxyhydroxides, r²SCAN's were 14% (0.16 eV) off on average, mostly too small, which passes our bar of 25%. LAK's and HSE06's were 12% off. In amorphous InGaZnO₄, ZnGa₂O₄ and ZnAl₂O₄, seven separations of O 1s from a metal's line, less the same in that metal's own oxide, were 92% (0.23 eV) off in r²SCAN, which misses that bar, though the sources themselves scatter by 0.1 to 0.3 eV. The shifts of metal–metal bonds in GaSe and InSe had the right sign and were 33% too small, but are too few for a test. No shift at a vacancy or a hydride was checked.", "series": "XPS shifts: added H atoms in amorphous In–Ga–Zn oxide (In:Ga:Zn = 5:1:6)", "cell": {"name": "cell 6, site 120", "atoms_with_no_defect": "In30 Ga6 Zn36 O90", "side_Å": 12.75, "film's_density_g/cm³": 6.14}, "charge": "+1", "hydrogen_is": "a hydroxyl", "atoms_within_4_Å_of_the_defect_or_described_below,_by_their_numbers_in_this_cell,_xyz_in_Å": "H 162: 0.00 0.00 0.00; O 148: 0.46 -0.32 -0.82; O 85: -1.14 0.89 1.15; Ga 34: -0.31 2.48 0.84; In 12: 0.17 0.98 -2.46; O 120: -0.76 -2.55 0.76; In 23: 2.44 -1.11 -0.95; O 87: -2.65 -0.77 -0.83; In 4: -1.12 -2.37 -1.24; O 132: -0.09 2.71 -1.03; O 125: 1.29 2.36 1.73; Zn 55: -1.38 0.01 2.95; In 0: -3.16 0.76 0.59; O 72: -1.05 -1.36 -3.05; O 100: 1.14 -2.97 -1.49; Zn 46: 2.95 1.81 1.00; O 155: 3.54 0.55 -0.39; O 151: 2.08 1.86 -2.66; Zn 42: -2.83 -2.30 1.41; O 98: -1.61 1.60 -3.25; O 153: -3.16 -0.61 2.36; Zn 45: 1.73 3.33 -1.38", "atoms": [{"line": "O 1s of atom 148", "is": "a hydroxyl's O", "neighbours_(and_how_many_O_each_metal_has)": "In at 2.12 Å (5 O), In at 2.14 Å (5 O), In at 2.63 Å (6 O); H at 0.991 Å", "from_the_defect_Å": 0.99, "in_the_perfect_film": "In at 2.03 Å (5 O), In at 2.05 Å (5 O), In at 2.24 Å (6 O)", "moved_from_there_Å": 0.2, "initial-state_shift_in_r²SCAN_eV": 1.14, "of_which_the_change_from_the_perfect_film_eV": 1.41, "shift_with_the_hole_eV": {"r²SCAN": 1.8, "LAK": 1.97, "HSE06": 1.85}}, {"line": "In 3d of atom 12", "is": "the most changed metal within 4 Å", "neighbours": "O at 2.05, 2.11, 2.12, 2.22 and 2.26 Å; nearest metal Zn at 3.01 Å", "from_the_defect_Å": 2.66, "in_the_perfect_film": "O at 2.03, 2.06, 2.12, 2.24 and 2.25 Å; nearest metal Zn at 2.98 Å", "moved_from_there_Å": 0.08, "initial-state_shift_in_r²SCAN_eV": 0.49, "of_which_the_change_from_the_perfect_film_eV": 0.43, "shift_with_the_hole_eV": {"r²SCAN": 0.51, "LAK": 0.54, "HSE06": 0.53}}], "other_atoms_within_4_Å": {"columns": "the atom (and its neighbours), its distance from the defect in Å, its initial-state shift in r²SCAN, and the change in that from the perfect film, in eV", "rows": ["O 85 (InGaZn) 1.85 0.00 0.29", "Ga 34 (4 O) 2.63 0.11 0.12", "O 120 (In2Zn2) 2.77 -0.26 0.07", "In 23 (5 O) 2.85 0.50 0.39", "O 87 (In4) 2.88 -0.25 -0.04", "In 4 (6 O) 2.90 0.25 0.35", "O 132 (InGaZn2) 2.90 0.35 -0.02", "O 125 (GaZn2) 3.20 -0.12 0.06", "Zn 55 (4 O) 3.26 -0.40 0.09", "In 0 (5 O) 3.31 -0.17 0.14", "O 72 (In2Ga) 3.50 0.40 0.31", "O 100 (In4) 3.51 0.36 0.20", "Zn 46 (4 O) 3.60 0.01 0.02", "O 155 (In2Zn2) 3.60 0.05 0.06", "O 151 (In2Zn3) 3.85 0.11 0.04", "Zn 42 (4 O) 3.91 0.12 0.09", "O 98 (In3Zn) 3.97 0.14 0.05", "O 153 (In2Zn2) 3.99 -0.02 0.15", "Zn 45 (4 O) 3.99 0.25 -0.02"]}, "initial-state_shifts_in_r²SCAN_of_the_cell's_89_O_other_than_a_hydroxyl's": {"mean_change_from_the_perfect_film_of_the_11_within_4_Å_eV": 0.11, "greatest_eV": {"here": 1.0, "at_the_same_sites_in_the_perfect_film": 0.93}, "number_over_+0.8_eV": {"here": 1, "at_the_same_sites_in_the_perfect_film": 1}}, "rough_addition_to_the_shifts_beside_the_defect_if_it_were_alone,_with_no_background_or_free_carriers,_as_a_point_charge_in_the_film's_calculated_static_permittivity_eV": 0.19, "mean_seconds_for_one_hole_on_16_vCPUs,_with_the_last_two_starting_from_r²SCAN's_orbitals": {"the start in PBEsol": 192, "r²SCAN": 347, "LAK": 392, "HSE06": 1846}, "run_times": ["r²SCAN ground state, with core levels and field gradients, in VASP, 2 runs (162 to 163 atoms): 605 to 634 s each on 16 vCPUs (AMD EPYC, Intel Xeon).", "single points with a core hole in r²SCAN, then LAK, then HSE06, in VASP, 2 runs (163 atoms): 2,628 to 2,929 s each on 16 vCPUs (AMD EPYC).", "LAK ground state, with core levels and field gradients, in VASP (163 atoms): 1,002 s on 16 vCPUs (AMD EPYC).", "HSE06 ground state, with core levels and field gradients, in VASP (163 atoms): 3,410 s on 16 vCPUs (AMD EPYC)."]}